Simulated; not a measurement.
{"formula": "ThOS", "space_group": "P4/nmm", "property": "relaxed structure and ground state", "method": {"name": "MS2", "program": "VASP 6.6.1", "in_general": "The crystal is relaxed with density functional theory in VASP, a plane-wave PAW code, using MS2, a meta-GGA functional, with spin. DFT starts from a learned potential's guess (PET-MAD or PET-OMat) where that lies near the starting structure, and from the starting structure too where the guess goes far. A few collinear magnetic orders are tried wherever a moment survives, and the relaxation keeps the starting symmetry unless such an order lowers it. All this is at 0 K, for perfectly ordered crystals, without zero-point energy, spin–orbit coupling, a Hubbard U or long-range dispersion forces. VASP gives the energies, forces and stresses, and our own optimiser moves the atoms and the cell, with the stress corrected for the finite cutoff. In our tests, runs on one structure settled in states up to 0.17 eV per atom apart, and volumes were up to 8% too small."}, "notes": ["Thorium has no stable isotope, so this crystal is radioactive."], "values": {"volume_Å3_per_atom": 17.54, "density_g_per_cm3": 8.84, "formation_energy_eV_per_atom": -3.135, "band_gap_eV": 1.35, "least_direct_gap_eV": 1.35, "magnetic_order": "none"}, "structure": {"origin_choice": 2, "cell": {"a": 3.953, "c": 6.736}, "sites": [["Th", "2c", 0.25, 0.25, 0.1994], ["O", "2a", 0.75, 0.25, 0], ["S", "2c", 0.25, 0.25, 0.6389]], "relaxed_in": "MS2", "starting_structure": "a measured one from the Crystallography Open Database", "before_relaxation": {"space_group": "P4/nmm", "origin_choice": 2, "cell": {"a": 3.958, "c": 6.747}, "sites": [["Th", "2c", 0.25, 0.25, 0.2008], ["O", "2a", 0.75, 0.25, 0], ["S", "2c", 0.25, 0.25, 0.6383]]}}, "measured": ["Measured at 100 K: a = 3.958 Å and c = 6.747 Å (Koscielski et al., Inorganic Chemistry, 2012; COD 4329799). The relaxed volume is 0.4% smaller. In the measured cell, the relaxed fractional coordinates put every atom within 0.01 Å of its measured place."], "notes_on_the_results": {"notes": ["Relaxed ThOS: space group P4/nmm, 6 atoms in the primitive cell, 17.54 Å³ per atom, 8.84 g/cm³", "Neighbours: Th has 4 O at 2.39 Å and 5 S (1 at 2.96 and 4 at 3.00 Å) [1 more S at 3.78 Å]. O has 4 Th at 2.39 Å. S has 5 Th (1 at 2.96 and 4 at 3.00 Å). The shortest Th–Th distance is 3.88 Å.", "Formation energy: −3.135 eV per atom, from fcc Th (space group Fm-3m), O₂ molecules and orthorhombic S₈ (space group Fddd).", "Magnetism: no moments survive from a start with parallel spins.", "Band gap (MS2): 1.35 eV, direct, at Γ."]}, "run_times": {"this_calculation": ["VASP, MS2 single point, 2 runs (6 atoms): 50 s (75 k-points, spin-polarised, light settings) and 80 s (192 k-points) on 4 vCPUs (AMD EPYC).", "The learned potential PET-OMat, finite-difference Hessian to precondition DFT's relaxation (6 atoms): 11 s on 4 vCPUs (AMD EPYC).", "VASP, MS2 relaxation (6 atoms, 75 k-points, 4 steps): 95 s on 4 vCPUs (Intel Xeon).", "VASP, MS2 single point with band energies (6 atoms, 96 k-points, bands at 81 k-points): 4.5 min on 4 vCPUs (AMD EPYC).", "Together these used 34 vCPU-minutes."]}}